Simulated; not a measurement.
{"property": "core-level binding energies and their shifts (XPS)", "surface": "bare RuAl(110)", "species": "COS (carbonyl sulfide), adsorbed whole. Its C is bonded to 2 Ru of the surface; its S is bonded to 1 Al and 1 Ru of the surface; its O is bonded to 1 Al of the surface.", "structure_from": "r²SCAN+rVV10 in our DFT code relaxed it, after a search with a learned potential. It's the lowest structure found in which the adsorbate stays whole, but the search also met a lower product of a reaction. In that functional it lies at -1.94 eV from the clean slab and the free adsorbate.", "series": ["Core levels after adsorption of COS on bare silicides and aluminides, changing the compound"], "slab": "The slab was cut from the bulk crystal, with 4 atomic layers. The lowest 2 are held at the bulk's places. Here its cell has 32 Ru, 32 Al, O, C and S in all, on 1.00 nm², which makes 1.00 of the added species per nm².", "definition": "A binding energy is the energy that takes one electron out of that atom's core shell, with the other electrons relaxed and the nuclei held, as in the main line of an X-ray photoelectron spectrum (XPS). It counts from the Fermi level. For a shift from a gas, the clean face's work function is added. A shift is this line less the other, so that a positive one is a higher binding energy. Its initial-state part is the change in the depth of the shell's Kohn–Sham level without a hole, and its final-state part is the rest, which is negative where the hole is better screened. Satellites, multiplets and vibrations are left out.", "method": "Plane-wave PAW DFT in VASP 6.6.1, in r²SCAN, RPBE and PBEsol, all on that one structure, with a cutoff of 450 eV, real-space projectors, Gaussian smearing of 0.15 eV, a Γ-centred 3×3 mesh, and the Coulomb kernel cut off across the vacuum. The PAW files are Ru, Al_GW, O, C and S_GW. Each energy is the difference of two self-consistent total energies, with and without the hole (ΔSCF). The hole is spherical and has no spin, and the rest of the core is frozen. The runs have no spin. The electron goes to the Fermi level. Our own classical correction, for a charge and its mirror image with the calculated dipole, takes out the repulsion of the hole's periodic images. Charges are Bader's, from critic2, and count the hole's own. They're only a rough guide to a shift, since a hole makes its atom's basin swell, and the border between two atoms of one element moves easily. So a species' gain of Bader electrons overstates what the hole draws from the slab, most of all where its atom is bonded to the surface. A bond here is a distance within about 0.4 Å of the sum of two covalent radii.", "scale": "The calculation gives only differences, so each functional is made to match one measured line of each element, which no shift depends on: S 2p3/2 at 170.2 eV in H2S gas (as given by Jolly, 1980); O 1s at 539.9 eV in H2O gas (as given by Ozaki et al., 2016); C 1s at 290.84 eV in CH4 gas (as given by Wang and Chong, 2025); Ru 3d5/2 at 280 eV from the Fermi level in ruthenium (as given by the X-Ray Data Booklet); Al 2p3/2 at 72.7 eV from the Fermi level in aluminium (as given by Preobrajenski et al., 2021).", "known_errors": "Our lab check was on faces of metals, clean and with atoms or small molecules. r²SCAN missed 19 measured shifts of the substrate's own top atoms by 0.07 eV on average, or 20% of their mean size (RPBE by 0.06 eV and PBEsol by 0.06 eV), and by 0.1 at most, and had the right sign in 15 of the 15 of 0.2 eV or more. It missed 34 binding energies by 0.20 eV on average, or 0.05% (RPBE by 0.26 eV and PBEsol by 0.27 eV), and by 0.7 at most. In a change of those from one species or surface to another it missed by 0.29 eV, or 23% of the changes' mean size. That met our own marks. It had no case like this one, with such a species on this sort of substrate, so these values' errors may be larger. The scale of Ru and Al is set in a metallic crystal, and carries over to other materials less well. On such scales r²SCAN's binding energies of gases were off from measurements by -0.1 to +0.1 eV for Sn, -1.2 to -0.3 eV for Ti, -1.1 to -0.3 eV for Cr, +0.3 to +0.4 eV for Fe and +0.2 to +0.9 eV for Co (at most 0.3%), and no other element was tested. A distance between such a line and another element's has that error too, and shifts between like compounds should be surer. On the molecules by which we chose the PAW files, r²SCAN's shifts differed on average from those of all-electron PySCF, whose whole core relaxes, by 0.29 eV for S (6%; 6 molecules; 0.05 eV in the final-state part alone), 0.03 eV for O (2%; 8 molecules; 0.05 eV in the final-state part alone), 0.05 eV for C (1%; 10 molecules; 0.03 eV in the final-state part alone), 0.34 eV for Ru (5%; 3 molecules; 0.07 eV in the final-state part alone) and 0.15 eV for Al (6%; 6 molecules; 0.09 eV in the final-state part alone). In tests on Al, Cu or Ru, a line moved by 0.02 eV on average and 0.07 at most with the holes twice as far apart, at the same coverage (6 holes, in PBEsol); by 0.01 eV on average and 0.02 at most with a finer k-mesh (6 holes, in PBEsol); by 0.04 eV on average and 0.14 at most with a cutoff of 600 eV and exact projectors (6 holes, in r²SCAN). At the top of a tall species the holes' distance moved one by 0.11 eV. No thicker slab of a metal was tested. No shift of a surface species from a free molecule was checked against measurements, and such a one also has the error of the face's vacuum level. The lines are for this coverage, and include the field of the species in the other cells. In three PBEsol tests outside metals, a quarter of the coverage moved a line by 0.14 to 0.37 eV, or 14 to 27% of the species' change to the vacuum level. A line also depends on its structure: bonds 0.02 Å shorter moved one molecule's Hf 4f by 0.22 eV.", "substrate": {"about": "Its own lines are of a hole in a supercell of 128 atoms of the bulk crystal, at the slab's calculated lattice. The scales' crystals have lattices of their own, so even a pure metal's line can differ a little from the one that sets its scale.", "binding_energy_eV": {"Ru 3d5/2": {"r²SCAN": 278.67, "RPBE": 278.71, "PBEsol": 278.68}, "Al 2p3/2": {"r²SCAN": 71.62, "RPBE": 71.71, "PBEsol": 71.67}}, "clean_face's_work_function_eV": {"r²SCAN": 4.75, "RPBE": 4.58, "PBEsol": 4.8}, "work_function_with_the_species_in_r²SCAN_eV": 5.01}, "lines": [{"line": "S 2p3/2", "atom": "S1", "which_is": "S in COS, bonded to C, and to Ru and Al of the surface", "atoms_like_it_with_itself": 1, "bond_lengths_ang": {"C": [1.81], "surface Ru": [2.41], "surface Al": [2.45]}, "height_over_the_clean_face's_outermost_heavy_atom_ang": 2.1, "binding_energy_eV": {"r²SCAN": 161.67, "RPBE": 161.74, "PBEsol": 161.83}, "shifts": [{"from": "free COS's S bonded to C", "eV": {"r²SCAN": -4.27, "RPBE": -4.25, "PBEsol": -4.08}, "initial-state_part_in_r²SCAN_eV": -0.06, "final-state_part_in_r²SCAN_eV": -4.21}], "in_r²SCAN": {"bader_charge_without_and_with_the_hole_e": [-0.44, -0.38], "species'_gain_of_bader_electrons_with_the_hole": 0.78, "correction_for_the_hole's_images_already_included_eV": 0.0}}, {"line": "O 1s", "atom": "O2", "which_is": "O in COS, bonded to C, and to Al of the surface", "atoms_like_it_with_itself": 1, "bond_lengths_ang": {"C": [1.31], "surface Al": [1.92]}, "height_over_the_clean_face's_outermost_heavy_atom_ang": 1.9, "binding_energy_eV": {"r²SCAN": 530.35, "RPBE": 530.39, "PBEsol": 530.53}, "shifts": [{"from": "free COS's O bonded to C", "eV": {"r²SCAN": -5.33, "RPBE": -5.3, "PBEsol": -5.09}, "initial-state_part_in_r²SCAN_eV": -1.43, "final-state_part_in_r²SCAN_eV": -3.9}], "in_r²SCAN": {"bader_charge_without_and_with_the_hole_e": [-1.27, -0.82], "species'_gain_of_bader_electrons_with_the_hole": 0.73, "correction_for_the_hole's_images_already_included_eV": 0.0}}, {"line": "C 1s", "atom": "C3", "which_is": "C in COS, bonded to O and S, and to 2 Ru of the surface", "atoms_like_it_with_itself": 1, "bond_lengths_ang": {"O": [1.31], "S": [1.81], "surface Ru": [1.98, 2.09]}, "height_over_the_clean_face's_outermost_heavy_atom_ang": 1.4, "binding_energy_eV": {"r²SCAN": 285.4, "RPBE": 285.41, "PBEsol": 285.59}, "shifts": [{"from": "free COS's C bonded to O and S", "eV": {"r²SCAN": -5.26, "RPBE": -5.04, "PBEsol": -4.84}, "initial-state_part_in_r²SCAN_eV": -0.91, "final-state_part_in_r²SCAN_eV": -4.35}], "in_r²SCAN": {"bader_charge_without_and_with_the_hole_e": [0.34, -0.41], "species'_gain_of_bader_electrons_with_the_hole": 1.05, "correction_for_the_hole's_images_already_included_eV": 0.0}}, {"line": "Ru 3d5/2", "atom": "Ru4", "which_is": "surface Ru bonded to 6 Al and 4 Ru, and to C and S of the species", "atoms_like_it_with_itself": 1, "bond_lengths_ang": {"Al": [2.55, 2.59, 2.6, 2.64, 2.66, 2.73], "Ru": [2.96, 2.96, 2.98, 3.0], "species C": [2.09], "species S": [2.41]}, "height_over_the_clean_face's_outermost_heavy_atom_ang": 0.0, "binding_energy_eV": {"r²SCAN": 278.94, "RPBE": 278.97, "PBEsol": 278.94}, "shifts": [{"from": "the substrate's own line", "eV": {"r²SCAN": 0.27, "RPBE": 0.26, "PBEsol": 0.26}, "initial-state_part_in_r²SCAN_eV": 0.3, "final-state_part_in_r²SCAN_eV": -0.03}], "in_r²SCAN": {"bader_charge_without_and_with_the_hole_e": [-1.21, -1.17], "correction_for_the_hole's_images_already_included_eV": 0.0}}, {"line": "Al 2p3/2", "atom": "Al5", "which_is": "surface Al bonded to 6 Ru and 3 Al, and to O of the species", "atoms_like_it_with_itself": 1, "bond_lengths_ang": {"Ru": [2.52, 2.53, 2.63, 2.64, 2.72, 2.73], "Al": [2.97, 2.97, 3.0], "species O": [1.92]}, "height_over_the_clean_face's_outermost_heavy_atom_ang": 0.1, "binding_energy_eV": {"r²SCAN": 72.42, "RPBE": 72.47, "PBEsol": 72.43}, "shifts": [{"from": "the substrate's own line", "eV": {"r²SCAN": 0.8, "RPBE": 0.76, "PBEsol": 0.76}, "initial-state_part_in_r²SCAN_eV": 0.81, "final-state_part_in_r²SCAN_eV": -0.01}], "in_r²SCAN": {"bader_charge_without_and_with_the_hole_e": [2.0, 0.86], "correction_for_the_hole's_images_already_included_eV": 0.0}}, {"line": "Ru 3d5/2", "atom": "Ru6", "which_is": "surface Ru bonded to 6 Al and 4 Ru, and to C of the species", "atoms_like_it_with_itself": 1, "bond_lengths_ang": {"Al": [2.57, 2.59, 2.6, 2.66, 2.66, 2.72], "Ru": [2.91, 2.92, 2.96, 2.97], "species C": [1.98]}, "height_over_the_clean_face's_outermost_heavy_atom_ang": 0.0, "binding_energy_eV": {"r²SCAN": 278.91, "RPBE": 278.93, "PBEsol": 278.9}, "shifts": [{"from": "the substrate's own line", "eV": {"r²SCAN": 0.24, "RPBE": 0.22, "PBEsol": 0.22}, "initial-state_part_in_r²SCAN_eV": 0.21, "final-state_part_in_r²SCAN_eV": 0.03}], "in_r²SCAN": {"bader_charge_without_and_with_the_hole_e": [-1.2, -1.19], "correction_for_the_hole's_images_already_included_eV": 0.0}}, {"line": "Al 2p3/2", "atom": "Al7", "which_is": "surface Al bonded to 6 Ru and 3 Al, and to S of the species", "atoms_like_it_with_itself": 1, "bond_lengths_ang": {"Ru": [2.52, 2.53, 2.58, 2.58, 2.66, 2.66], "Al": [2.89, 2.98, 2.98], "species S": [2.45]}, "height_over_the_clean_face's_outermost_heavy_atom_ang": 0.0, "binding_energy_eV": {"r²SCAN": 72.15, "RPBE": 72.21, "PBEsol": 72.19}, "shifts": [{"from": "the substrate's own line", "eV": {"r²SCAN": 0.53, "RPBE": 0.5, "PBEsol": 0.52}, "initial-state_part_in_r²SCAN_eV": 0.68, "final-state_part_in_r²SCAN_eV": -0.15}], "in_r²SCAN": {"bader_charge_without_and_with_the_hole_e": [1.91, 0.59], "correction_for_the_hole's_images_already_included_eV": 0.0}}], "agreement_of_the_functionals": {"shifts_whose_sign_they_agree_on": 7, "shifts_whose_sign_they_disagree_on": 0, "their_mean_span": "0.14 eV, or 6% of the shifts' mean size"}, "clean_face's_top_atoms'_binding_energies_in_r²SCAN_eV": ["Ru bonded to 6 Al and 4 Ru, 0.0 Å deep: 278.53", "Al bonded to 6 Ru and 4 Al, 0.0 Å deep: 71.71", "Al bonded to 8 Ru and 6 Al, 2.1 Å deep: 71.68", "Ru bonded to 8 Al and 6 Ru, 2.1 Å deep: 278.81"], "structure": {"about": "In Å, with z along the outward normal. The atoms with lines are numbered, and the rest of the species and the slab's nearest atoms follow.", "cell_ang": [[11.907, 0.0, 0.0], [-5.954, 8.42, 0.0], [0.0, 0.0, 19.0]], "atoms": ["S1 0.00 0.00 0.00", "O2 -0.80 2.64 -0.17", "C3 -0.84 1.44 -0.70", "Ru4 0.73 1.08 -2.02", "Al5 -0.77 3.36 -1.95", "Ru6 -2.24 1.08 -2.06", "Al7 -0.75 -1.13 -2.04", "Ru 0.75 5.37 -2.09", "Ru -2.26 -3.15 -2.07", "Ru 0.76 -3.16 -2.08", "Ru -2.27 5.39 -2.08", "Al 2.23 -0.98 -2.10", "Al -3.72 -1.01 -2.07", "Ru -2.24 -0.97 -4.14", "Ru 0.73 -0.98 -4.15", "Al -0.74 1.13 -4.16", "Al 2.22 3.20 -2.11", "Al -3.73 3.21 -2.11", "Ru -2.23 3.21 -4.13", "Ru 0.72 3.22 -4.12", "Al 2.24 1.13 -4.19", "Al -3.78 1.13 -4.22", "Al -0.76 -3.09 -4.17", "Ru -5.15 1.11 -2.07", "Al -0.76 5.33 -4.17", "Ru 3.71 1.12 -2.07"]}, "run_times": ["the ground state of a slab in VASP, in PBEsol and then RPBE and then r²SCAN (67 atoms): 712 s on 16 vCPUs (AMD EPYC).", "a core hole of a slab in VASP, in PBEsol and then RPBE and then r²SCAN, 7 runs (67 atoms): 638 to 1,597 s each on 16 vCPUs (AMD EPYC, Intel Xeon)."]}